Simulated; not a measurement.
{"pair": "O–O", "atomic_numbers": [8, 8], "series": ["Short-range repulsion between O and another atom", "Short-range repulsion between two atoms of one element"], "about": "The energy of two neutral atoms as they're pushed together, over that of the separate atoms in the same method. It sets how an ion scatters and slows in plasma etching, sputtering and implantation. Each value is that of the lowest electronic state found with the nuclei at rest. A real collision can be too fast to stay in that state, and can eject electrons, and in a solid the neighbours change the last few eV.", "method": "All-electron calculations in PySCF, spin-unrestricted, with scalar relativity (spin-free X2C), Gaussian nuclei, density fitting and no spin–orbit coupling. The basis is Dyall's uncontracted all-electron triple-zeta one, to which we added even-tempered diffuse functions, and d and f functions in its gaps. It has no counterpoise correction. Of the functionals, r²SCAN is the main one, and only ωB97M-V has a term for dispersion.", "search": "At each distance r²SCAN searched the spins and the numbers of filled σ, π, δ and φ orbitals, in the like double-zeta basis, with real orbitals and the symmetry C2v. It moved one electron at a time, tried the neighbouring distances' configurations and orbitals, and tried opposite spins on the two atoms. The other methods ranked up to twelve of its configurations within 2 eV of its lowest, in that basis. Its own lowest few and each of theirs were then run in the triple-zeta basis, where each method gives its lowest. They all start from r²SCAN's orbitals, so they can miss a state that it puts higher or lacks, as where Hartree–Fock would part the two spins further, or slide into another of the same symmetry. No solution's stability was tested, so one may be a saddle point, and too high. For each free atom, up to eight within 2 eV were run in every method. A d-block atom was also run from every high-spin filling of its s and d orbitals, and of their hybrids. Under about 100 eV, Hartree–Fock then made a like search of its own for the pair, and gives the lower of its two results. MP2 and CCSD(T) weren't run on that search's states.", "correlated_methods": "CCSD(T) is unrestricted MP2 in the triple-zeta basis, plus the difference between CCSD(T) and MP2 in the double-zeta one, without its highest empty orbitals. For the pair it's the lowest over the configurations that are lowest in r²SCAN, ωB97M-V or MP2. A run with an amplitude over 0.6 has broken down, and isn't counted, for the pair or for an atom. CCSD(T) also needs the same Hartree–Fock determinant in both bases. So under 100 eV it isn't given where a jump in the difference between their MP2 correlation energies suggests otherwise, as at about 0.2% of points. MP2 and CCSD(T) correlate all 16 electrons.", "formulas": "ZBL, Kr–C and Molière aren't calculations of this pair. They're the general screened Coulomb formulas that simulators of sputtering and implantation use, with the last two on Firsov's screening length, as in SDTrimSP's manual (Mutzke et al., report IPP 2019-02).", "numerical_checks": "A sample of 89 pairs was searched again, about twice as widely. Atoms with open d shells are the hardest to search, and there is one such atom in 39 of those pairs, and two in 14. Of the sample's 1845 distances, the second search was over 0.05 eV lower at 5 (at worst by 0.08 eV, for Mg–La at 2.2 Å, or 4% of its energy of 2.11 eV), and the first at 4 (at worst by 0.12 eV, for Br–Zr at 2 Å, or 7.1% of its energy of -1.67 eV). At 24 test geometries of 12 pairs, a much finer grid, exact integrals on the same density, and dropping fewer nearly dependent functions each moved r²SCAN's repulsion by at most 0.004 eV, and at most 0.7%.", "lab_check": "This sort of pair hasn't been checked against measurements, which we have only for pairs of noble gases. Pairs of noble gases missed our check against 26 curves of 14 pairs, which were fitted to the scattering of fast beams between 1954 and 1974, and mostly come from one review (Leonas, Sov. Phys. Usp. 15, 266 (1973)). At the middles of those curves, from 0.4 to 78 eV, r²SCAN's closest approach is off by a mean 5.4% (the mark was 5%, the signed mean is +3.7% and the worst 13%), CCSD(T)'s by 5.4% and the ZBL formula's by 9.7%. In its changes between pairs, of a mean 0.61 Å, r²SCAN is off by 21% (the mark was a third), with the right sign in 219 of the 222 over 0.1 Å.", "doubts": ["Some of these results are doubtful; see the notes after them."], "free_atoms_in_r²SCAN": {"O": {"spin": 2, "highest_filled_level_eV": -7.9}}, "energies_eV": [{"distance_Å": 0.07, "r²SCAN": 8408.8, "LDA": 8405.7, "PBE0": 8410.3, "ωB97M-V": 8411.6, "Hartree–Fock": 8414.3, "MP2": 8411.1, "CCSD(T)": 8411.4, "ZBL": 8148.0, "Kr–C": 8591.7, "Molière": 8171.2}, {"distance_Å": 0.1, "r²SCAN": 5020.0, "LDA": 5015.4, "PBE0": 5021.1, "ωB97M-V": 5022.6, "Hartree–Fock": 5025.3, "MP2": 5022.1, "CCSD(T)": 5022.5, "ZBL": 4823.1, "Kr–C": 5135.9, "Molière": 4895.6}, {"distance_Å": 0.125, "r²SCAN": 3522.6, "LDA": 3517.8, "PBE0": 3523.2, "ωB97M-V": 3524.6, "Hartree–Fock": 3526.7, "MP2": 3523.8, "CCSD(T)": 3524.1, "ZBL": 3390.5, "Kr–C": 3636.2, "Molière": 3473.3}, {"distance_Å": 0.15, "r²SCAN": 2581.2, "LDA": 2576.4, "PBE0": 2581.5, "ωB97M-V": 2582.7, "Hartree–Fock": 2584.2, "MP2": 2581.6, "CCSD(T)": 2582.0, "ZBL": 2500.4, "Kr–C": 2701.4, "Molière": 2584.4}, {"distance_Å": 0.2, "r²SCAN": 1524.3, "LDA": 1519.5, "PBE0": 1524.2, "ωB97M-V": 1525.3, "Hartree–Fock": 1526.1, "MP2": 1524.0, "CCSD(T)": 1524.3, "ZBL": 1491.4, "Kr–C": 1639.6, "Molière": 1572.5}, {"distance_Å": 0.25, "r²SCAN": 993.9, "LDA": 989.4, "PBE0": 993.7, "ωB97M-V": 995.0, "Hartree–Fock": 995.6, "MP2": 993.9, "CCSD(T)": 994.1, "ZBL": 963.4, "Kr–C": 1081.3, "Molière": 1041.6}, {"distance_Å": 0.3, "r²SCAN": 686.6, "LDA": 681.9, "PBE0": 686.3, "ωB97M-V": 687.3, "Hartree–Fock": 689.4, "MP2": 687.1, "CCSD(T)": 687.3, "ZBL": 655.8, "Kr–C": 753.1, "Molière": 731.6}, {"distance_Å": 0.35, "r²SCAN": 479.5, "LDA": 475.4, "PBE0": 479.1, "ωB97M-V": 479.9, "Hartree–Fock": 481.7, "MP2": 479.7, "CCSD(T)": 479.9, "ZBL": 463.7, "Kr–C": 544.9, "Molière": 536.5}, {"distance_Å": 0.4, "r²SCAN": 334.8, "LDA": 331.3, "PBE0": 334.5, "ωB97M-V": 335.1, "Hartree–Fock": 336.5, "MP2": 334.9, "CCSD(T)": 335.0, "ZBL": 337.7, "Kr–C": 405.6, "Molière": 406.6}, {"distance_Å": 0.45, "r²SCAN": 233.7, "LDA": 230.6, "PBE0": 233.4, "ωB97M-V": 233.8, "Hartree–Fock": 235.1, "MP2": 233.6, "CCSD(T)": 233.7, "ZBL": 251.8, "Kr–C": 308.7, "Molière": 316.1}, {"distance_Å": 0.5, "r²SCAN": 163.5, "LDA": 160.6, "PBE0": 163.2, "ωB97M-V": 163.4, "Hartree–Fock": 164.7, "MP2": 163.3, "CCSD(T)": 163.3, "ZBL": 191.5, "Kr–C": 239.1, "Molière": 250.8}, {"distance_Å": 0.6, "r²SCAN": 79.38, "LDA": 76.79, "PBE0": 79.17, "ωB97M-V": 79.52, "Hartree–Fock": 81.53, "MP2": 79.58, "CCSD(T)": 80.08, "ZBL": 116.2, "Kr–C": 149.6, "Molière": 165.2}, {"distance_Å": 0.7, "r²SCAN": 36.38, "LDA": 33.92, "PBE0": 36.3, "ωB97M-V": 36.65, "Hartree–Fock": 39.52, "MP2": 36.73, "CCSD(T)": 37.28, "ZBL": 74.07, "Kr–C": 97.71, "Molière": 113.5}, {"distance_Å": 0.8, "r²SCAN": 13.88, "LDA": 11.64, "PBE0": 13.8, "ωB97M-V": 14.09, "Hartree–Fock": 16.9, "MP2": 14.1, "CCSD(T)": 14.6, "ZBL": 49.02, "Kr–C": 66.04, "Molière": 80.23}, {"distance_Å": 0.9, "r²SCAN": 2.53, "LDA": 0.43, "PBE0": 2.501, "ωB97M-V": 2.722, "Hartree–Fock": 5.658, "MP2": 2.722, "CCSD(T)": 3.191, "ZBL": 33.4, "Kr–C": 45.87, "Molière": 57.88}, {"distance_Å": 1.0, "r²SCAN": -2.857, "LDA": -4.871, "PBE0": -2.814, "ωB97M-V": -2.654, "Hartree–Fock": 0.526, "MP2": -2.668, "CCSD(T)": -2.212, "ZBL": 23.29, "Kr–C": 32.59, "Molière": 42.39}, {"distance_Å": 1.1, "r²SCAN": -5.076, "LDA": -7.04, "PBE0": -4.941, "ωB97M-V": -4.839, "Hartree–Fock": -1.333, "MP2": -4.906, "CCSD(T)": -4.435, "ZBL": 16.56, "Kr–C": 23.59, "Molière": 31.39}], "closest_approach": {"about": "The turning point of a head-on collision with that energy in the centre-of-mass frame, by interpolating each method's energies.", "values": [{"energy_eV": 1, "distance_Å": {"r²SCAN": 0.922, "LDA": 0.893, "PBE0": 0.921, "ωB97M-V": 0.924, "Hartree–Fock": 0.985, "MP2": 0.924, "CCSD(T)": 0.932, "ZBL": 2.113, "Kr–C": 2.306, "Molière": 2.409}, "formulas'_errors_in_%_of_r²SCAN's_distance": {"ZBL": 129.3, "Kr–C": 150.2, "Molière": 161.4}, "of_the_methods_but_Hartree–Fock": {"spread_in_%_of_r²SCAN's_distance": 4.2, "against_ZBL": "all stop the atoms closer together"}}, {"energy_eV": 3, "distance_Å": {"r²SCAN": 0.894, "LDA": 0.87, "PBE0": 0.893, "ωB97M-V": 0.896, "Hartree–Fock": 0.94, "MP2": 0.896, "CCSD(T)": 0.903, "ZBL": 1.675, "Kr–C": 1.85, "Molière": 1.968}, "formulas'_errors_in_%_of_r²SCAN's_distance": {"ZBL": 87.3, "Kr–C": 106.9, "Molière": 120.1}, "of_the_methods_but_Hartree–Fock": {"spread_in_%_of_r²SCAN's_distance": 3.7, "against_ZBL": "all stop the atoms closer together"}}, {"energy_eV": 10, "distance_Å": {"r²SCAN": 0.827, "LDA": 0.811, "PBE0": 0.826, "ωB97M-V": 0.828, "Hartree–Fock": 0.852, "MP2": 0.828, "CCSD(T)": 0.832, "ZBL": 1.257, "Kr–C": 1.39, "Molière": 1.507}, "formulas'_errors_in_%_of_r²SCAN's_distance": {"ZBL": 52.0, "Kr–C": 68.1, "Molière": 82.2}, "of_the_methods_but_Hartree–Fock": {"spread_in_%_of_r²SCAN's_distance": 2.6, "against_ZBL": "all stop the atoms closer together"}}, {"energy_eV": 30, "distance_Å": {"r²SCAN": 0.722, "LDA": 0.714, "PBE0": 0.722, "ωB97M-V": 0.723, "Hartree–Fock": 0.735, "MP2": 0.724, "CCSD(T)": 0.726, "ZBL": 0.929, "Kr–C": 1.025, "Molière": 1.115}, "formulas'_errors_in_%_of_r²SCAN's_distance": {"ZBL": 28.6, "Kr–C": 41.9, "Molière": 54.4}, "of_the_methods_but_Hartree–Fock": {"spread_in_%_of_r²SCAN's_distance": 1.7, "against_ZBL": "all stop the atoms closer together"}}, {"energy_eV": 100, "distance_Å": {"r²SCAN": 0.568, "LDA": 0.565, "PBE0": 0.568, "ωB97M-V": 0.568, "Hartree–Fock": 0.571, "MP2": 0.568, "CCSD(T)": 0.569, "ZBL": 0.632, "Kr–C": 0.694, "Molière": 0.736}, "formulas'_errors_in_%_of_r²SCAN's_distance": {"ZBL": 11.2, "Kr–C": 22.2, "Molière": 29.4}, "of_the_methods_but_Hartree–Fock": {"spread_in_%_of_r²SCAN's_distance": 0.8, "against_ZBL": "all stop the atoms closer together"}}, {"energy_eV": 300, "distance_Å": {"r²SCAN": 0.4153, "LDA": 0.4137, "PBE0": 0.4151, "ωB97M-V": 0.4154, "Hartree–Fock": 0.416, "MP2": 0.4153, "CCSD(T)": 0.4153, "ZBL": 0.4197, "Kr–C": 0.4554, "Molière": 0.461}, "formulas'_errors_in_%_of_r²SCAN's_distance": {"ZBL": 1.1, "Kr–C": 9.7, "Molière": 11.0}, "of_the_methods_but_Hartree–Fock": {"spread_in_%_of_r²SCAN's_distance": 0.4, "against_ZBL": "all stop the atoms closer together"}}, {"energy_eV": 1000, "distance_Å": {"r²SCAN": 0.2492, "LDA": 0.2487, "PBE0": 0.2492, "ωB97M-V": 0.2494, "Hartree–Fock": 0.2494, "MP2": 0.2492, "CCSD(T)": 0.2492, "ZBL": 0.2455, "Kr–C": 0.2603, "Molière": 0.2554}, "formulas'_errors_in_%_of_r²SCAN's_distance": {"ZBL": -1.5, "Kr–C": 4.4, "Molière": 2.5}, "of_the_methods_but_Hartree–Fock": {"spread_in_%_of_r²SCAN's_distance": 0.3, "against_ZBL": "all stop the atoms farther apart"}}, {"energy_eV": 3000, "distance_Å": {"r²SCAN": 0.1376, "LDA": 0.1374, "PBE0": 0.1376, "ωB97M-V": 0.1376, "Hartree–Fock": 0.1376, "MP2": 0.1376, "CCSD(T)": 0.1376, "ZBL": 0.1347, "Kr–C": 0.1408, "Molière": 0.137}, "formulas'_errors_in_%_of_r²SCAN's_distance": {"ZBL": -2.1, "Kr–C": 2.4, "Molière": -0.4}, "of_the_methods_but_Hartree–Fock": {"spread_in_%_of_r²SCAN's_distance": 0.1, "against_ZBL": "all stop the atoms farther apart"}}]}, "momentum_transfer_cross_section": {"about": "The classical scattering integral of 1 − cos θ over the impact area, at that energy in the centre-of-mass frame, by our own quadrature. A calculated curve counts only where it's positive, so the pair's attraction is left out. The nuclear stopping is the energy that the moving atom loses to one at rest, integrated over the impact area, and so is that area times half its loss in a head-on collision. It's for the elements' mean masses, and leaves out electronic stopping.", "values": [{"energy_eV": 100, "area_Å²": {"r²SCAN": 1.21, "LDA": 1.2, "PBE0": 1.21, "ωB97M-V": 1.22, "Hartree–Fock": 1.23, "MP2": 1.22, "CCSD(T)": 1.22, "ZBL": 1.63, "Kr–C": 1.98, "Molière": 2.29}, "formulas'_errors_in_%_of_r²SCAN's_area": {"ZBL": 34.4, "Kr–C": 62.9, "Molière": 88.7}, "nuclear_stopping": {"O on O": {"energy_in_the_laboratory_eV": 200, "eV_Å²": {"r²SCAN": 121.0, "ZBL": 163.0}}}}, {"energy_eV": 300, "area_Å²": {"r²SCAN": 0.696, "LDA": 0.69, "PBE0": 0.695, "ωB97M-V": 0.696, "Hartree–Fock": 0.697, "MP2": 0.696, "CCSD(T)": 0.696, "ZBL": 0.759, "Kr–C": 0.906, "Molière": 0.975}, "formulas'_errors_in_%_of_r²SCAN's_area": {"ZBL": 9.0, "Kr–C": 30.2, "Molière": 40.1}, "nuclear_stopping": {"O on O": {"energy_in_the_laboratory_eV": 600, "eV_Å²": {"r²SCAN": 209.0, "ZBL": 228.0}}}}, {"energy_eV": 1000, "area_Å²": {"r²SCAN": 0.295, "LDA": 0.293, "PBE0": 0.294, "ωB97M-V": 0.295, "Hartree–Fock": 0.295, "MP2": 0.295, "CCSD(T)": 0.295, "ZBL": 0.284, "Kr–C": 0.327, "Molière": 0.324}, "formulas'_errors_in_%_of_r²SCAN's_area": {"ZBL": -3.6, "Kr–C": 11.0, "Molière": 10.0}, "nuclear_stopping": {"O on O": {"energy_in_the_laboratory_eV": 2000, "eV_Å²": {"r²SCAN": 295.0, "ZBL": 284.0}}}}, {"energy_eV": 3000, "area_Å²": {"r²SCAN": 0.101, "LDA": 0.1, "PBE0": 0.101, "ωB97M-V": 0.101, "Hartree–Fock": 0.101, "MP2": 0.101, "CCSD(T)": 0.101, "ZBL": 0.0969, "Kr–C": 0.108, "Molière": 0.103}, "formulas'_errors_in_%_of_r²SCAN's_area": {"ZBL": -3.9, "Kr–C": 6.9, "Molière": 2.5}, "nuclear_stopping": {"O on O": {"energy_in_the_laboratory_eV": 6000, "eV_Å²": {"r²SCAN": 302.0, "ZBL": 291.0}}}}]}, "electronic_states": {"about": "In r²SCAN. The screening is the energy as a share of the bare nuclei's repulsion. The spin is the excess of electrons with one spin over those with the other, or 2S. Where S² is well over S(S + 1), the determinant mixes several spin states, and its spin needn't be the true ground state's. Other methods' spins are given where their lowest configuration's differs. A dipole is positive if the second atom's end is. The next configuration's energy is over the lowest's, and is given only where one that was run lies within 1 eV. It has to differ in its numbers of σ, π, δ or φ electrons, or of doubly filled orbitals.", "values": [{"distance_Å": 0.07, "screening": 0.639, "electrons": "10 σ, 6 π", "spin": 2, "S²": 2.01, "highest_filled_level_eV": -7.82, "starts_tried": 7}, {"distance_Å": 0.1, "screening": 0.545, "electrons": "10 σ, 6 π", "spin": 2, "S²": 2.02, "highest_filled_level_eV": -7.39, "starts_tried": 9}, {"distance_Å": 0.125, "screening": 0.478, "electrons": "10 σ, 6 π", "spin": 2, "S²": 2.02, "highest_filled_level_eV": -7.19, "starts_tried": 10}, {"distance_Å": 0.15, "screening": 0.42, "electrons": "10 σ, 6 π", "spin": 2, "S²": 2.03, "highest_filled_level_eV": -6.64, "starts_tried": 10}, {"distance_Å": 0.2, "screening": 0.331, "electrons": "10 σ, 6 π", "spin": 2, "S²": 2.07, "highest_filled_level_eV": -6.0, "starts_tried": 12}, {"distance_Å": 0.25, "screening": 0.27, "electrons": "10 σ, 6 π", "spin": 2, "S²": 2.54, "highest_filled_level_eV": -5.76, "next_configuration_eV": 0.5, "starts_tried": 14}, {"distance_Å": 0.3, "screening": 0.224, "electrons": "11 σ, 5 π", "spin": 2, "S²": 2.0, "highest_filled_level_eV": -4.06, "spin_in_other_methods": {"ωB97M-V": 0, "CCSD(T)": 0}, "next_configuration_eV": 0.51, "starts_tried": 12}, {"distance_Å": 0.35, "screening": 0.182, "electrons": "11 σ, 5 π", "spin": 2, "S²": 2.0, "highest_filled_level_eV": -3.53, "spin_in_other_methods": {"LDA": 0, "ωB97M-V": 0, "CCSD(T)": 0}, "next_configuration_eV": 0.27, "starts_tried": 12}, {"distance_Å": 0.4, "screening": 0.145, "electrons": "11 σ, 5 π", "spin": 2, "S²": 2.0, "highest_filled_level_eV": -3.35, "spin_in_other_methods": {"LDA": 0, "ωB97M-V": 0, "CCSD(T)": 0}, "next_configuration_eV": 0.21, "starts_tried": 13}, {"distance_Å": 0.45, "screening": 0.114, "electrons": "11 σ, 5 π", "spin": 2, "S²": 2.0, "highest_filled_level_eV": -3.23, "spin_in_other_methods": {"LDA": 0, "ωB97M-V": 0, "CCSD(T)": 0}, "next_configuration_eV": 0.16, "starts_tried": 14}, {"distance_Å": 0.5, "screening": 0.0887, "electrons": "11 σ, 5 π", "spin": 2, "S²": 2.0, "highest_filled_level_eV": -3.12, "spin_in_other_methods": {"LDA": 0, "PBE0": 0, "ωB97M-V": 0, "MP2": 0, "CCSD(T)": 0}, "next_configuration_eV": 0.09, "starts_tried": 15}, {"distance_Å": 0.6, "screening": 0.0517, "electrons": "11 σ, 5 π", "spin": 2, "S²": 2.0, "highest_filled_level_eV": -2.62, "next_configuration_eV": 0.71, "starts_tried": 13}, {"distance_Å": 0.7, "screening": 0.0276, "electrons": "10 σ, 6 π", "spin": 2, "S²": 2.0, "highest_filled_level_eV": -0.86, "starts_tried": 12}, {"distance_Å": 0.8, "screening": 0.012, "electrons": "10 σ, 6 π", "spin": 2, "S²": 2.0, "highest_filled_level_eV": -1.99, "starts_tried": 11}, {"distance_Å": 0.9, "screening": 0.00247, "electrons": "10 σ, 6 π", "spin": 2, "S²": 2.01, "highest_filled_level_eV": -3.59, "starts_tried": 8}, {"distance_Å": 1.0, "screening": -0.0031, "electrons": "10 σ, 6 π", "spin": 2, "S²": 2.01, "highest_filled_level_eV": -5.1, "starts_tried": 8}, {"distance_Å": 1.1, "screening": -0.00606, "electrons": "10 σ, 6 π", "spin": 2, "S²": 2.01, "highest_filled_level_eV": -6.37, "starts_tried": 8}]}, "convergence_with_the_basis": [{"distance_Å": 0.15, "r²SCAN_eV": {"double_zeta": 2587.0, "triple_zeta": 2581.2, "quadruple_zeta": 2581.0}, "triple_over_quadruple_in_%": 0.0}, {"distance_Å": 0.4, "r²SCAN_eV": {"double_zeta": 340.9, "triple_zeta": 334.8, "quadruple_zeta": 334.6}, "triple_over_quadruple_in_%": 0.1}, {"distance_Å": 0.7, "r²SCAN_eV": {"double_zeta": 37.85, "triple_zeta": 36.38, "quadruple_zeta": 36.25}, "triple_over_quadruple_in_%": 0.3}, {"distance_Å": 0.9, "r²SCAN_eV": {"double_zeta": 2.952, "triple_zeta": 2.53, "quadruple_zeta": 2.497}, "triple_over_quadruple_in_%": 1.3}], "against_VASP": {"about": "How close VASP's PAW files can come. These are other runs than those above: r²SCAN without spin and with Fermi smearing of 0.3 eV, for the pair and its atoms, so that both codes treat spin and occupations alike. The values are free energies. VASP had its PBE-made files, a cubic box of 11 Å and the stated cutoff. Its error is against PySCF with all electrons, and includes those of its frozen cores, its overlapping spheres, its cutoff and its box, and that of PySCF's basis. The box's reached 3.5% in tests with Cs, at 3 eV. VASP's error is given as a percentage only where the all-electron repulsion is over 3 eV. A null is a run that didn't converge or finish, as VASP's may not where its spheres overlap far.", "values": [{"distance_Å": 0.45, "all_electrons_eV": 230.1, "VASP_eV": {"O at 400 eV": 267.3, "O_h_GW at 900 eV": 243.6}, "error_in_%": {"O at 400 eV": 16.2, "O_h_GW at 900 eV": 5.9}}, {"distance_Å": 0.5, "all_electrons_eV": 159.8, "VASP_eV": {"O at 400 eV": 189.0, "O_h_GW at 900 eV": 169.9}, "error_in_%": {"O at 400 eV": 18.3, "O_h_GW at 900 eV": 6.4}}, {"distance_Å": 0.6, "all_electrons_eV": 75.77, "VASP_eV": {"O at 400 eV": 91.79, "O_h_GW at 900 eV": 79.16}, "error_in_%": {"O at 400 eV": 21.1, "O_h_GW at 900 eV": 4.5}}, {"distance_Å": 0.7, "all_electrons_eV": 33.1, "VASP_eV": {"O at 400 eV": 41.19, "O_h_GW at 900 eV": 33.73}, "error_in_%": {"O at 400 eV": 24.4, "O_h_GW at 900 eV": 1.9}}, {"distance_Å": 0.8, "all_electrons_eV": 11.09, "VASP_eV": {"O at 400 eV": 15.15, "O_h_GW at 900 eV": 11.19}, "error_in_%": {"O at 400 eV": 36.6, "O_h_GW at 900 eV": 0.9}}, {"distance_Å": 0.9, "all_electrons_eV": -0.125, "VASP_eV": {"O at 400 eV": 1.945, "O_h_GW at 900 eV": -0.062}}, {"distance_Å": 1.0, "all_electrons_eV": -5.467, "VASP_eV": {"O at 400 eV": -4.449, "O_h_GW at 900 eV": -5.43}}, {"distance_Å": 1.1, "all_electrons_eV": -7.676, "VASP_eV": {"O at 400 eV": -7.199, "O_h_GW at 900 eV": -7.651}}, {"distance_Å": 1.2, "all_electrons_eV": -8.251, "VASP_eV": {"O at 400 eV": -8.024, "O_h_GW at 900 eV": -8.234}}, {"distance_Å": 1.3, "all_electrons_eV": -7.997, "VASP_eV": {"O at 400 eV": -7.878, "O_h_GW at 900 eV": -7.985}}, {"distance_Å": 1.4, "all_electrons_eV": -7.342, "VASP_eV": {"O at 400 eV": -7.274, "O_h_GW at 900 eV": -7.335}}, {"distance_Å": 1.5, "all_electrons_eV": -6.514, "VASP_eV": {"O at 400 eV": -6.471, "O_h_GW at 900 eV": -6.509}}, {"distance_Å": 1.6, "all_electrons_eV": -5.634, "VASP_eV": {"O at 400 eV": -5.602, "O_h_GW at 900 eV": -5.63}}]}, "notes_on_the_results": {"doubts": ["At 0.3, 0.35, 0.4, 0.45, 0.5 Å a coupled-cluster amplitude is over 0.25, so one determinant describes the pair poorly, and MP2 and CCSD(T) are less sure there.", "At 0.7 Å the outermost electron's level is bound by under 1 eV, if at all, so the basis may hold it too tightly."]}, "run_times": ["a free atom's levels in PySCF, in r²SCAN and then Hartree–Fock, to choose its frozen core (1 atoms): 2 s on 16 vCPUs (AMD EPYC).", "all-electron runs of a free atom in PySCF: a search of its configurations in r²SCAN, and then LDA, PBE0, ωB97M-V, Hartree–Fock, MP2 and CCSD(T) (1 atoms): 5 s on 16 vCPUs (AMD EPYC).", "all-electron runs of the pair at each distance in PySCF: a search of its configurations in r²SCAN, and then LDA, PBE0, ωB97M-V, Hartree–Fock, MP2 and CCSD(T) (2 atoms): 286 s on 16 vCPUs (AMD EPYC).", "a search of the pair's configurations, in all-electron Hartree–Fock in PySCF (2 atoms): 21 s on 16 vCPUs (AMD EPYC).", "all-electron r²SCAN single points without spin in PySCF, of the pair and its atoms (2 atoms): 22 s on 16 vCPUs (AMD EPYC)."]}